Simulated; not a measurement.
{"formula": "BaY2GeN4", "space_group": "Cmcm", "property": "lattice thermal conductivity", "of": {"temperature_K": 300}, "method": {"name": "the phonons' Boltzmann equation with three-phonon, four-phonon and isotope scattering, and wave-like tunnelling between branches, on forces from r²SCAN", "program": "The DFT code, phono3py 4.13 and FourPhonon 1.3, with our own scripts for the force constants", "known_error": "In our test of r²SCAN near 300 K on 44 crystals that are bonded in three dimensions, it lay typically 13% above single crystals' measured values and 50% above polycrystals', and one in ten was off by a factor of 2."}, "notes": ["The crystal is taken as perfectly ordered, and any mixing of its elements on one kind of site, as in a solid solution, would usually lower the conductivity, and greatly if their masses differ widely.", "The conductivity is a mean over directions, for the perfect lattice as it is at 0 K, whether or not that survives to this temperature.", "The force constants were fitted to the forces in 86 randomly displaced supercells, with Born charges found by perturbation theory with r²SCAN.", "The strongest bonds set the cubic forces' share, which says little of a loosely held atom.", "The carriers' medians are weighted by the heat that each mode carries, and that of the free path needn't be the product of the other two. These medians follow whichever modes still carry the heat, so more scattering can raise them.", "Branches are counted from the lowest at each wavevector.", "The phonons' mesh has 750 wavevectors, and a listed mode's share of the heat is that of all its equivalent wavevectors together. The modes nearest Γ also stand for the longer waves that the mesh misses, so their shares, and those of the lowest frequencies, depend on the mesh.", "Tunnelling between branches is in the conductivity, and is left out of the shares of the heat and of the medians.", "Wavevectors q are in the reciprocal axes of the conventional cell.", "The remaining notes are on the crystal's structure and ground state.", "The gap in r²SCAN is typically 20 to 30% too narrow, by our tests."], "structure": {"cell": {"a": 3.433, "b": 12.198, "c": 11.83}, "sites": [["Ba", "4c", 0, 0.0904, 0.25], ["Y", "8f", 0, 0.3692, 0.0396], ["Ge", "4c", 0, 0.819, 0.25], ["N", "4a", 0, 0, 0], ["N", "4c", 0, 0.4054, 0.25], ["N", "8f", 0, 0.2576, 0.6176]], "relaxed_in": "r²SCAN", "starting_structure": "a calculated one from the Alexandria database"}, "values": {"conductivity_W_per_m_K": 7.5, "conductivity_by_axis_W_per_m_K": {"a": 9.3, "b": 6.4, "c": 6.9}, "isotopically_pure_conductivity_W_per_m_K": 7.6, "conductivity_in_100_nm_grains_W_per_m_K": 4.7, "conductivity_by_axis_within_one_100_nm_grain_W_per_m_K": {"a": 6.6, "b": 3.6, "c": 4.0}, "frequency_below_which_heat_is_carried_in_100_nm_grains_cm-1": {"50%": 102, "90%": 288}, "percent_of_heat_by_the_lowest_three_branches_in_100_nm_grains": 37, "lattice_thermal_diffusivity_mm2_per_s": 3.4, "isochoric_heat_capacity_MJ_per_m3_K": 2.18, "heat_carriers": {"median_free_path_nm": 46, "median_speed_km_per_s": 3.1, "median_lifetime_ps": 16, "percent_of_heat_capacity_that_carries_half_the_heat": 0.82}, "frequency_below_which_heat_is_carried_cm-1": {"50%": 65, "90%": 216}, "percent_of_heat_by_frequency_cm-1": {"0 to 50": 36, "50 to 100": 31, "100 to 150": 13, "150 to 200": 9, "200 to 250": 4, "250 to 300": 2, "300 to 350": 2, "over 350": 3}, "percent_of_heat_by_branch": {"1": 14, "2": 22, "3": 21, "4": 5, "5": 4, "6": 2, "7 to 48": 31}, "modes_that_carry_the_most_heat": [{"branch": 3, "at": "q = (0, 1/5, 0)", "equivalent_wavevectors": 2, "frequency_cm-1": 36, "speed_km_per_s": 6.6, "lifetime_ps": 66, "percent_of_heat": 2.9}, {"branch": 3, "at": "q = (0, 1/5, 1/5)", "equivalent_wavevectors": 4, "frequency_cm-1": 49, "speed_km_per_s": 6.0, "lifetime_ps": 44, "percent_of_heat": 2.9}, {"branch": 3, "at": "q = (1/15, 0, 0)", "equivalent_wavevectors": 2, "frequency_cm-1": 41, "speed_km_per_s": 6.2, "lifetime_ps": 49, "percent_of_heat": 2.4}, {"branch": 2, "at": "q = (0, 0, 1/5)", "equivalent_wavevectors": 2, "frequency_cm-1": 21, "speed_km_per_s": 3.7, "lifetime_ps": 160, "percent_of_heat": 2.4}, {"branch": 3, "at": "q = (0, 0, 1/5)", "equivalent_wavevectors": 2, "frequency_cm-1": 38, "speed_km_per_s": 6.5, "lifetime_ps": 51, "percent_of_heat": 2.4}, {"branch": 2, "at": "q = (1/15, 1/5, 0)", "equivalent_wavevectors": 4, "frequency_cm-1": 33, "speed_km_per_s": 3.8, "lifetime_ps": 80, "percent_of_heat": 2.3}, {"branch": 3, "at": "q = (1/15, 0, 1/5)", "equivalent_wavevectors": 4, "frequency_cm-1": 54, "speed_km_per_s": 5.8, "lifetime_ps": 32, "percent_of_heat": 2.1}, {"branch": 1, "at": "q = (1/15, 1/5, 1/5)", "equivalent_wavevectors": 8, "frequency_cm-1": 38, "speed_km_per_s": 3.5, "lifetime_ps": 48, "percent_of_heat": 2.1}], "heat_capacity_weighted_anharmonic_linewidth_percent_of_frequency": 1.7, "cubic_forces_at_classical_thermal_displacements_percent_of_harmonic": 15, "four_phonon_percent_of_heat_carrying_phonons_scattering": 6, "tunnelling_percent_of_conductivity": 4}, "ground_state": {"method": "r²SCAN", "program": "dft", "energy_above_hull_meV_per_atom": 64, "magnetic_order": "none"}, "notes_on_the_results": {"notes": ["The conductivity would be 8% higher without four-phonon scattering, and unchanged in the relaxation-time approximation.", "Our own correction for the longest sound waves, which phono3py's mesh samples poorly, gives 13% of the conductivity.", "The grains' walls are taken to scatter every phonon. The conductivity in grains includes 0.29 W/(m K) of tunnelling, which was calculated again with the walls' scattering added to the modes' widths. The values by axis within one grain include tunnelling.", "Tunnelling isn't calculated again for the mean values without four-phonon scattering and with one isotope of each element, but is held at 0.29 W/(m K).", "By the fitted force constants, the lowest optical mode at Γ is 72 cm⁻¹, moving the atoms mostly along a, with 94% of its kinetic energy on Ba; and the lowest mode of the waves that double the cell, at q = (0, 0, 1/2), is 46 cm⁻¹, moving the atoms mostly along b, with 39% of its kinetic energy on Y, 33% on Ba, 15% on Ge and 12% on N. A mode can be low because its atoms are heavy, so these shares needn't show which atom is held most loosely.", "A separate calculation of its harmonic spectrum, by frozen waves, found no imaginary mode at its own wavevectors."]}, "run_times": {"this_property": ["Drawing of randomly displaced supercells: 3 s on 4 vCPUs (Intel Xeon).", "r²SCAN single point, 90 runs: from 9 s (48 atoms, 12 k-points) to 47 s (80 atoms, 6 k-points) on 16 vCPUs, summing to 26 min.", "r²SCAN DFPT permittivity and Born charges with their ground state (16 atoms, 96 k-points, further k-points of its own for the field's response): 39 s on 16 vCPUs (AMD EPYC).", "phono3py and FourPhonon, phonon Boltzmann transport with three-phonon scattering and randomly sampled four-phonon processes, after a fit of force constants to given forces (16 atoms, 750 three-phonon q-points): 7.8 min on 16 vCPUs (AMD EPYC).", "Together these used 9.1 vCPU-hours."]}}